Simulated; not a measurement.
{"material": "amorphous SiO₂/largely crystalline HfO₂ with an oxide layer of 75% C and 25% Al", "family": "dipole layers between amorphous silica and largely crystalline hafnia", "design": {"dopant": "C", "codopant": "Al", "share": 25}, "added_cations_1e14_per_cm2": {"Al": 1.81, "C": 5.44}, "method": "Learned potentials made this structure. NEP89 quenched the two films, and PET-MAD relaxed them, and then, with every mass set to 25 u, melted the middle of the stack at 5000 K, held it at 3200 K for 4.5 ps, cooled it to 1400 K in 9 ps and then to 100 K, and relaxed it. r²SCAN at 500 eV (PAW, Γ point, dipole correction) then relaxed it for up to 12 steps, towards 0.12 eV/Å. Atoms tagged 0 stayed where the potentials put them, and those tagged 2 moved as one body. The undoped stacks' and crystalline oxides' values were calculated beforehand in the DFT code, with the same PAW files. A threshold shift is the vacuum step of a blank, which is the same stack with a layer of HfO₂, less this stack's. In trials with C alone, no chain of bonds joined the silica to the hafnia in 12 of 16 cells. The shift of such a cell is that of two separate faces with the oxide between them, and not of a bonded gate stack. About half of the carbon was free CO₂.", "check_against_measurements": "This method missed its check: for six elements, differences between mean shifts were 0.32 V off, where 0.25 was allowed and predicting no change gives 0.44. That supports a large change's direction, and not its size. The other quantities are unchecked. Measured with Al alone, in other stacks: +40 mV for each 10¹⁴/cm² (Suarez-Segovia et al., IEEE Electron Device Letters), and +0.12 V for 0.56 nm of its oxide (Zheng et al., IEEE Transactions on Electron Devices, 2022). No measured shift was compared for C.", "limits": "There is no silicon channel, gate metal or fixed charge, and the layer was put at the interface by hand. The potentials have no explicit long-range electrostatics. PET-MAD's energies favour large dipoles more than r²SCAN's do, so it probably exaggerates differences between layers. The slab's free faces can set its gap. The melt's height is fixed by an assumed volume for each oxide, which the added thickness mostly repeats.", "note": "This is one small glass. Its step scatters from glass to glass by 0.6 to 1.2 V, depending on the layer, so only the mean of many is a prediction. A state's shares are as the DFT code divides it among the atoms, and another division would give other shares.", "zero_of_the_shifts": "The blank only adds HfO₂ to HfO₂, which should shift nothing, yet its vacuum step lies 0.26 ± 0.05 V from that of the stack with no layer, for an unknown cause. So the zero of these shifts is unsure by about that much, and those from the blank were mostly more negative than the measured ones.", "threshold_shift_of_all_cells_V": {"mean": -0.354, "standard_error": 0.119, "cells": 121, "mean_from_the_stack_with_no_layer": -0.088}, "r2SCAN": {"vacuum_step_hafnia_less_silica_eV": 0.519, "slab_gap_eV": 3.087, "highest_filled_state_shares": {"O": 0.94, "Si": 0.0, "Hf": 0.06, "C": 0.0, "Al": 0.0}, "lowest_empty_state_shares": {"O": 0.7, "Si": 0.25, "Hf": 0.0, "C": 0.01, "Al": 0.04}, "threshold_shift_V": -2.349, "largest_force_left_eV_per_angstrom": 0.543, "dopants": {"Al": {"effective_coordination_number": 3.63, "oxygen_bond_angstrom": 1.756, "share_of_its_oxygens_on_Si": 1.0, "share_of_its_oxygens_on_Hf": 0.0}, "C": {"effective_coordination_number": 2.09, "oxygen_bond_angstrom": 1.194, "share_of_its_oxygens_on_Si": 0.15, "share_of_its_oxygens_on_Hf": 0.23}}, "Si_O_Si_bridges": 44, "oxygens_on_one_Si": 8, "O_O_bonds": 1}, "structure_from_the_learned_potentials": {"cell_angstrom": [10.5, 10.5, 30.0], "elements": "O O Si O O Si O O O O Si Si O Si O O Si Si Si O Si O O O Si Si O O O O Si Si O O O O Si O O O O O Si O Si Si O Si O O O O Si O O O O O O O O Si O Si Si Si O O Si O O O O O Hf O O O O O O Hf Hf Hf Hf O Hf Hf O O O O O O O Hf O Hf O O O O O O Hf O Hf Hf O O Hf O Hf O O O O O Hf Hf Hf O O Hf O O O Hf O O O Hf Hf O O Hf O O O O Hf Hf O O C Al O C C O O O O O O O O Al O O C O O C O O C", "tags": "10011100110111100111001010010100011010000001010000110001011001111111010121122121211112211111222221211221122211222122111111112222111221221211222211111111111111111111111", "positions_angstrom": [[8.214, 8.684, 12.429], [4.109, 6.675, 7.456], [1.584, 4.051, 7.979], [7.643, 9.389, 10.076], [7.085, 6.772, 10.841], [0.714, 5.743, 10.447], [2.352, 7.379, 5.702], [8.678, 5.124, 7.596], [4.12, 2.543, 10.005], [7.277, 4.337, 11.075], [1.629, 8.667, 6.423], [7.166, 8.35, 11.262], [5.056, 10.494, 13.01], [0.533, 8.462, 9.192], [8.895, 2.76, 12.26], [1.655, 8.47, 8.049], [7.398, 9.168, 8.512], [4.491, 1.429, 13.37], [9.914, 1.682, 12.888], [3.148, 8.701, 12.37], [3.836, 0.393, 6.28], [2.869, 3.189, 7.511], [5.601, 8.547, 11.563], [0.127, 3.354, 7.814], [4.414, 9.565, 11.819], [7.943, 5.652, 6.232], [7.91, 9.407, 5.412], [0.047, 6.96, 9.531], [6.96, 10.434, 7.592], [1.395, 9.003, 10.559], [5.672, 6.67, 7.875], [6.789, 10.482, 5.971], [5.194, 10.15, 5.73], [10.198, 9.839, 9.111], [2.872, 3.289, 14.81], [5.534, 3.272, 6.637], [1.674, 8.164, 11.982], [0.074, 8.82, 5.935], [6.182, 8.06, 8.571], [6.534, 6.389, 6.544], [7.602, 4.289, 5.359], [2.514, 9.981, 6.028], [3.943, 3.288, 6.281], [4.085, 10.445, 10.489], [9.007, 8.393, 6.138], [8.807, 3.863, 11.086], [3.984, 0.674, 7.886], [2.973, 6.073, 6.45], [8.116, 2.613, 7.262], [3.692, 1.853, 5.527], [10.348, 0.584, 11.693], [1.55, 4.652, 9.558], [9.042, 3.619, 8.11], [3.614, 4.779, 5.627], [7.008, 1.477, 5.326], [2.725, 3.692, 12.121], [8.846, 6.849, 5.585], [1.61, 6.588, 11.542], [0.635, 2.601, 13.44], [8.65, 8.45, 7.736], [5.913, 5.393, 8.843], [3.547, 1.095, 9.434], [8.945, 3.166, 9.642], [2.215, 2.763, 13.359], [4.179, 3.472, 11.353], [6.257, 5.422, 10.461], [0.518, 8.615, 12.988], [4.83, 4.938, 11.109], [7.038, 2.917, 6.096], [9.341, 0.548, 13.868], [1.665, 5.462, 7.201], [5.07, 2.63, 12.455], [0.472, 6.0, 24.667], [9.224, 4.289, 19.012], [2.609, 4.239, 20.517], [8.112, 7.741, 22.658], [5.392, 0.746, 22.854], [10.035, 4.116, 15.703], [8.156, 2.489, 24.613], [1.494, 9.544, 20.761], [0.466, 2.5, 24.672], [5.298, 9.418, 19.336], [2.62, 7.745, 20.534], [0.056, 6.037, 19.416], [5.298, 6.027, 19.45], [0.465, 9.503, 24.674], [6.864, 4.241, 24.24], [7.87, 7.748, 20.527], [6.768, 9.53, 20.734], [6.586, 1.569, 17.947], [6.49, 7.684, 18.977], [6.732, 5.999, 20.879], [8.112, 4.238, 22.655], [8.156, 9.486, 24.619], [5.391, 4.246, 22.85], [1.614, 7.751, 24.244], [0.141, 0.748, 22.856], [2.768, 0.726, 20.502], [2.862, 7.757, 22.658], [4.248, 0.761, 19.115], [6.81, 0.39, 18.773], [8.112, 0.738, 22.66], [5.391, 7.749, 22.852], [9.241, 2.537, 20.978], [5.259, 2.651, 19.144], [0.139, 7.75, 22.858], [4.276, 2.496, 23.139], [6.862, 7.741, 24.243], [9.545, 0.755, 19.121], [3.999, 2.525, 20.963], [1.612, 0.751, 24.248], [8.161, 5.985, 24.613], [9.527, 2.495, 23.142], [6.725, 2.427, 20.569], [5.715, 2.494, 24.667], [2.907, 9.502, 24.618], [10.397, 6.025, 16.96], [1.504, 2.369, 20.515], [7.836, 4.234, 20.499], [0.056, 9.408, 19.338], [10.48, 2.67, 19.224], [1.987, 8.189, 15.77], [4.014, 7.727, 19.064], [8.007, 0.754, 20.497], [2.863, 4.249, 22.654], [2.912, 6.001, 24.608], [2.91, 2.504, 24.616], [9.529, 5.995, 23.141], [1.248, 7.695, 19.001], [9.272, 7.762, 19.08], [4.003, 6.022, 21.029], [9.525, 9.498, 23.145], [6.861, 0.741, 24.245], [4.03, 9.477, 20.987], [5.719, 5.994, 24.664], [4.279, 5.998, 23.136], [9.257, 5.986, 20.995], [0.141, 4.246, 22.856], [1.488, 6.013, 20.874], [9.284, 9.483, 20.992], [1.617, 4.248, 24.243], [4.275, 9.498, 23.143], [5.714, 9.494, 24.671], [2.862, 0.755, 22.661], [1.66, 0.971, 17.437], [9.603, 9.621, 12.853], [1.205, 4.372, 19.007], [5.186, 9.568, 16.876], [1.111, 8.696, 16.311], [1.944, 1.2, 9.586], [5.31, 9.61, 15.767], [4.669, 1.871, 14.954], [6.388, 5.958, 14.162], [1.656, 0.252, 18.615], [8.688, 5.926, 13.87], [0.927, 2.033, 17.486], [2.302, 0.581, 16.485], [0.697, 0.239, 10.214], [4.0, 4.353, 19.088], [0.177, 9.158, 16.847], [10.216, 5.059, 16.326], [2.881, 1.306, 13.122], [6.469, 4.389, 18.936], [3.855, 2.739, 15.57], [4.021, 3.064, 16.717], [9.973, 4.992, 11.197], [7.536, 5.946, 14.007]]}, "structure_after_r2SCAN": {"cell_angstrom": [10.5, 10.5, 30.0], "elements": "O O Si O O Si O O O O Si Si O Si O O Si Si Si O Si O O O Si Si O O O O Si Si O O O O Si O O O O O Si O Si Si O Si O O O O Si O O O O O O O O Si O Si Si Si O O Si O O O O O Hf O O O O O O Hf Hf Hf Hf O Hf Hf O O O O O O O Hf O Hf O O O O O O Hf O Hf Hf O O Hf O Hf O O O O O Hf Hf Hf O O Hf O O O Hf O O O Hf Hf O O Hf O O O O Hf Hf O O C Al O C C O O O O O O O O Al O O C O O C O O C", "tags": "10011100110111100111001010010100011010000001010000110001011001111111010121122121211112211111222221211221122211222122111111112222111221221211222211111111111111111111111", "positions_angstrom": [[8.294, 8.642, 12.406], [4.109, 6.675, 7.456], [1.584, 4.051, 7.979], [7.649, 9.382, 10.074], [7.113, 6.761, 10.81], [0.716, 5.725, 10.467], [2.352, 7.379, 5.702], [8.678, 5.124, 7.596], [4.168, 2.514, 9.986], [7.278, 4.321, 11.06], [1.629, 8.667, 6.423], [7.221, 8.327, 11.268], [5.075, 10.497, 12.991], [0.555, 8.447, 9.215], [8.87, 2.711, 12.233], [1.655, 8.47, 8.049], [7.398, 9.168, 8.512], [4.473, 1.418, 13.341], [9.893, 1.658, 12.895], [3.198, 8.663, 12.35], [3.836, 0.393, 6.28], [2.869, 3.189, 7.511], [5.661, 8.519, 11.608], [0.127, 3.354, 7.814], [4.462, 9.537, 11.816], [7.943, 5.652, 6.232], [7.91, 9.407, 5.412], [0.06, 6.946, 9.546], [6.96, 10.434, 7.592], [1.422, 8.972, 10.576], [5.672, 6.67, 7.875], [6.789, 10.482, 5.971], [5.194, 10.15, 5.73], [10.219, 9.82, 9.142], [2.875, 3.311, 14.662], [5.534, 3.272, 6.637], [1.714, 8.135, 11.999], [0.074, 8.82, 5.935], [6.182, 8.06, 8.571], [6.534, 6.389, 6.544], [7.602, 4.289, 5.359], [2.514, 9.981, 6.028], [3.943, 3.288, 6.281], [4.146, 10.398, 10.466], [9.007, 8.393, 6.138], [8.803, 3.842, 11.094], [3.984, 0.674, 7.886], [2.973, 6.073, 6.45], [8.116, 2.613, 7.262], [3.692, 1.853, 5.527], [10.373, 0.556, 11.718], [1.545, 4.645, 9.556], [9.042, 3.619, 8.11], [3.614, 4.779, 5.627], [7.008, 1.477, 5.326], [2.705, 3.664, 12.019], [8.846, 6.849, 5.585], [1.627, 6.56, 11.551], [0.615, 2.609, 13.379], [8.65, 8.45, 7.736], [5.913, 5.393, 8.843], [3.579, 1.064, 9.448], [8.954, 3.172, 9.637], [2.19, 2.744, 13.263], [4.191, 3.459, 11.327], [6.272, 5.416, 10.455], [0.571, 8.598, 13.011], [4.843, 4.932, 11.103], [7.038, 2.917, 6.096], [9.326, 0.531, 13.875], [1.665, 5.462, 7.201], [5.063, 2.636, 12.453], [0.046, 6.202, 24.248], [8.792, 4.478, 18.574], [2.178, 4.442, 20.102], [7.686, 7.943, 22.239], [4.966, 0.948, 22.434], [9.228, 4.142, 15.434], [7.731, 2.692, 24.194], [1.066, 9.752, 20.339], [0.041, 2.702, 24.253], [4.886, 9.63, 18.943], [2.199, 7.948, 20.116], [-0.365, 6.235, 18.993], [4.877, 6.231, 19.05], [0.039, 9.705, 24.255], [6.439, 4.443, 23.821], [7.452, 7.949, 20.109], [6.346, 9.725, 20.34], [6.176, 1.769, 17.554], [6.073, 7.892, 18.562], [6.308, 6.201, 20.462], [7.687, 4.441, 22.236], [7.731, 9.688, 24.2], [4.966, 4.448, 22.431], [1.188, 7.953, 23.826], [-0.284, 0.95, 22.437], [2.348, 0.919, 20.087], [2.436, 7.959, 22.239], [3.82, 0.939, 18.689], [6.391, 0.589, 18.362], [7.686, 0.94, 22.241], [4.966, 7.951, 22.433], [8.837, 2.74, 20.545], [4.831, 2.844, 18.744], [-0.286, 7.953, 22.439], [3.851, 2.699, 22.72], [6.437, 7.944, 23.824], [9.123, 0.941, 18.692], [3.582, 2.716, 20.536], [1.186, 0.953, 23.829], [7.736, 6.187, 24.194], [9.102, 2.697, 22.723], [6.326, 2.624, 20.147], [5.29, 2.696, 24.248], [2.482, 9.704, 24.199], [9.873, 6.118, 16.464], [1.091, 2.555, 20.065], [7.414, 4.431, 20.076], [-0.37, 9.609, 18.936], [10.055, 2.861, 18.8], [1.927, 8.209, 15.739], [3.598, 7.943, 18.65], [7.586, 0.952, 20.083], [2.437, 4.451, 22.235], [2.487, 6.203, 24.189], [2.484, 2.706, 24.197], [9.104, 6.197, 22.722], [0.829, 7.896, 18.573], [8.852, 7.971, 18.648], [3.571, 6.239, 20.611], [9.1, 9.7, 22.726], [6.435, 0.943, 23.826], [3.6, 9.676, 20.572], [5.293, 6.197, 24.245], [3.854, 6.2, 22.717], [8.833, 6.186, 20.561], [-0.284, 4.448, 22.437], [1.055, 6.216, 20.444], [8.86, 9.679, 20.568], [1.191, 4.45, 23.824], [3.849, 9.7, 22.724], [5.289, 9.696, 24.252], [2.437, 0.957, 22.242], [1.246, 1.16, 16.997], [9.645, 9.594, 12.909], [0.775, 4.569, 18.585], [4.784, 9.35, 16.468], [0.929, 8.716, 16.025], [1.98, 1.16, 9.617], [4.835, 8.988, 15.402], [4.588, 1.83, 14.932], [4.828, 5.976, 14.475], [1.232, 0.422, 18.147], [7.151, 6.046, 14.337], [0.523, 2.23, 17.046], [1.904, 0.795, 16.03], [0.722, 0.215, 10.249], [3.565, 4.573, 18.695], [-0.112, 9.198, 16.277], [9.542, 5.116, 15.957], [2.874, 1.292, 13.015], [6.036, 4.59, 18.522], [3.776, 2.737, 15.472], [3.885, 3.106, 16.613], [9.977, 4.971, 11.221], [5.988, 6.007, 14.413]]}, "run_times": ["melt and quench of 2 cells with the learned potential PET-MAD, 64 runs (167 atoms): 2,160 to 5,905 s each on 4 vCPUs (AMD EPYC, Intel Xeon).", "r²SCAN relaxation, 125 runs (167 atoms): 148 to 845 s each on 16 vCPUs (AMD EPYC, Intel Xeon).", "HSE06 single point, 4 runs (167 atoms): 375 to 515 s each on 16 vCPUs (AMD EPYC)."]}